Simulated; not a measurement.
{"series": "Guests put into the same voids of amorphous W₃₉Si₂₃N₃₈, in which only the guest changes", "guest": "Be", "host": "amorphous W₃₉Si₂₃N₃₈", "what": "One extra Be atom, put in turn into each cell's roomiest void and the roomiest that lies 4.5 Å or more from that, and the lowest way that was found out of the place in which it comes to rest. That can be the site of a host atom, which it has pushed away. These are single hops, often uphill or with neighbours moving too, and not a path across the film.", "method": "Plane-wave PAW DFT in our DFT code, in neutral cells at the host's own lattice, with a Gaussian smearing of 0.1 eV and no vibrational terms. r²SCAN relaxed the atoms to about 0.025 eV/Å, and ran climbing-image elastic bands to 0.06, at the one k-point (¼, ¼, ¼) and without the program's default test that a top has only one unstable direction. Its energies are single points with a search for lower electronic states, on a shifted 2×2×2 mesh, with a smooth cutoff centred on 510 eV, and are extrapolated to no smearing. PBEsol and RPBE have the same structures, scaled to the host's volume in that functional, with no relaxation or search of their own, so a very low barrier can come out negative. They start from r²SCAN's state, or for a foreign guest from V to Ni afresh, with a moment on it.", "search": "The learned potential PET-MAD-S 1.6 let the guest fall, up to six times, to any lower state that it found within 2 Å or behind a barrier under 0.3 eV. It then pulled it in up to 16 directions until it rested in a well 2 Å or more away, and relaxed up to six of those paths. r²SCAN ran up to four of the lowest. From r²SCAN's start, another learned potential then made bands to up to 32 points around the guest, and r²SCAN ran up to three of the lowest. Where r²SCAN met a lower start, both searches proposed again from there, for up to six rounds in all. r²SCAN's lowest band from the last start that moves the guest 1.8 Å or more is given, with any that ends in a well preferred. In 1 of the voids a like guest's result pointed to a much lower path or site, so its path, or its whole structure with this guest in its place, was tried too, with more rounds from any lower start. ", "definitions": "The solution energy is the cell's with the guest, less the host's and that of an atom of the guest's element. Where the host relaxed to a lower state once the guest was taken out, that state is the reference (host_settled_by_eV). The barrier is the path's top over its start, and the top over the element is the sum of those two. Any settling of the glass along the path counts in its top and end. An element's reference is its crystal, relaxed in each functional: hexagonal close-packed Be. A rate is (kT/h) exp(−barrier/kT), with that prefactor assumed, for a guest that is already at the start. It ignores the hop back, and so is no rate of diffusion. Neighbours lie within 0.45 Å of the sum of the two covalent radii. Charges and volumes are Bader's, and are null where the program warned of unstable basins at or beside the guest, and for Be, whose charges proved erratic. Moments are Hirshfeld's, and in a host that is otherwise no magnet a small one on the cell alone may be an artefact. atoms_near lists those within 3.6 Å of the guest, by their x, y and z from it in Å. band is at the one k-point, and gives each image's distance of the guest from its start in Å, and its energy in eV. Of the other bands, an unfinished one was usually stopped as too high, so its top is no saddle, and one to no well ends under 0.05 eV below its top. band's_warnings are the program's own codes. estimated_change_at_a_relaxed_volume_eV comes from the pressures and the bulk modulus, and isn't included in any value.", "lab_check": "This missed its check. It rests on three loose measurements of Cu's activation energy, with a mark of 25% on average. The last probably includes the energy of solution, and our mean top over the element is 58% under it. We found no value that we could use for amorphous Ta–N, Ta–Si–N, Ti–Si–N, W–N or a carbide. In 32 scored cases in metallic glasses the same barrier was on average 53% off, and too low in all. So these single hops' barriers and rates shouldn't be taken for those of long-range diffusion. No solution energy was checked.", "known_errors": "Sites differ, so in nitrides and carbides a case's mean solution energy has a standard error of about 0.24 eV (34% of its typical size), and its mean barrier one of 0.23 eV (18%). In other hosts those are 0.16 eV (26%) and 0.18 eV (16%). A missed path leaves a barrier too high, and a missed site leaves a solution energy too high and usually its barrier too low. A settling of the glass that no run exposed counts as binding, and leaves a solution energy too low. The later rounds of the search lowered the first round's top by over 0.1 eV in 161 of 791 voids. In 5% of hops the motion across the top is chiefly the host's, so the barrier of the guest's own step may differ. In 15 cases, a search twice as hard from another seed moved 90 solution energies by a mean of 0.24 eV (31% of their mean size): 22 down and 14 up by over 0.1 eV, and at worst by 2.0. It moved 88 barriers by a mean of 0.29 eV (22% of their mean size): 22 down and 24 up by over 0.1 eV, and at worst by 2.5. It moved those 15 cases' mean barriers by a mean of 0.16 eV (12% of their mean size). Going from the one k-point to the mesh moved 1309 barriers of voids and vacancies by a mean of 0.05 eV (5% of their mean size), and a 3×3×3 mesh then moved 16 voids' barriers by a mean of 0.02 eV (1% of their mean size). VASP's r²SCAN, on the same structures, differed from 23 barriers by a mean of 0.005 eV (0.5% of their mean size). The test of a top's order left 13 voids' barriers unchanged, 12 of them in metallic glasses. Three more, in trial cells of nitrides, gave no comparison, as the repeat found a lower start. No larger cell was tried.", "the_host": {"cells": "3 periodic cells with no surface, chosen from four or five for a low energy and no strong Bragg peak, though so small a cell can be partly ordered or demixed. Learned potentials quenched them from the melt (NEP89, under 1 GPa, at about 7 and 30 K/ps), with springs to keep hot anions from pairing. The learned PET-MAD-S 1.6 annealed each briefly and kept whichever of 330 or more local disturbances, swaps of unlike atoms among them, lowered it, and r²SCAN relaxed it to about zero stress. Such a glass can still settle further, and a deposited film can be more porous, less pure or crystalline.", "atoms_in_a_cell": {"N": 43, "Si": 26, "W": 43}, "in_r²SCAN_without_spin": {"density_g_cm3": 10.99, "one_cell's_rough_bulk_modulus_GPa": 190, "states_at_the_Fermi_level_per_eV_and_atom": 0.27, "mean_Bader_charges_e": {"N": -1.89, "Si": 1.61, "W": 0.91}}}, "over_the_voids": {"solution_energy_eV": {"count": 6, "mean": {"r²SCAN": -0.81, "PBEsol": -0.94, "RPBE": -0.64}, "r²SCAN's_range": [-1.39, -0.32], "r²SCAN's_standard_error": 0.15, "methods'_agreement_beyond_0.05_eV": {"on_each_member's_sign": {"agree": 6, "disagree": 0}, "on_each_pair's_order": {"agree": 14, "disagree": 0, "too_close_to_tell": 1}}}, "barrier_eV": {"count": 6, "mean": {"r²SCAN": 1.11, "PBEsol": 1.13, "RPBE": 0.99}, "r²SCAN's_range": [0.7, 1.91], "r²SCAN's_standard_error": 0.2, "methods'_agreement_beyond_0.05_eV": {"on_each_member's_sign": {"agree": 6, "disagree": 0}, "on_each_pair's_order": {"agree": 13, "disagree": 1, "too_close_to_tell": 1}}}, "top_over_the_element_eV": {"count": 6, "mean": {"r²SCAN": 0.3, "PBEsol": 0.19, "RPBE": 0.34}, "r²SCAN's_range": [-0.1, 1.18], "r²SCAN's_standard_error": 0.19, "methods'_agreement_beyond_0.05_eV": {"on_each_member's_sign": {"agree": 2, "disagree": 3, "too_close_to_tell": 1}, "on_each_pair's_order": {"agree": 10, "disagree": 1, "too_close_to_tell": 4}}}}, "voids": [{"cell": 1, "solution_energy_eV": {"r²SCAN": -0.32, "PBEsol": -0.31, "RPBE": -0.23}, "barrier_eV": {"r²SCAN": 0.7, "PBEsol": 0.81, "RPBE": 0.51}, "top_over_the_element_eV": {"r²SCAN": 0.38, "PBEsol": 0.51, "RPBE": 0.28}, "end_over_start_eV": {"r²SCAN": 0.22, "PBEsol": 0.39, "RPBE": 0.02}, "log10_of_the_hop's_rate_per_s": {"100 °C": {"r²SCAN": 3.4, "PBEsol": 1.9, "RPBE": 6.1, "spread": 4.2}, "400 °C": {"r²SCAN": 7.9, "PBEsol": 7.1, "RPBE": 9.4, "spread": 2.3}}, "in_r²SCAN": {"start's_distance_from_the_void_Å": 1.8, "at_the_start": {"neighbours": {"N": {"count": 3, "shortest_Å": 1.65, "mean_Å": 1.75}, "Si": {"count": 2, "shortest_Å": 2.3, "mean_Å": 2.38}, "W": {"count": 4, "shortest_Å": 2.49, "mean_Å": 2.76}}, "charge_e": null, "moment_μB": 0.0, "atoms_near": "N 0.04 -0.52 -1.56; N 0.94 1.43 -0.35; N 0.91 -0.13 1.61; Si 2.27 0.13 0.31; Si -0.23 1.20 2.15; W -1.00 2.29 -0.01; W -1.93 0.05 -1.74; W 0.08 1.55 -2.49; N -2.73 1.22 -0.25; W -2.48 0.40 1.69; N 2.68 -1.61 0.11; Si 1.05 -0.99 -2.82; Si -2.57 -1.90 0.76; W 1.78 2.56 1.20; Si 1.19 -1.08 3.02; N 3.21 0.35 -1.18"}, "host_atoms_displaced_over_1_Å_at_the_start": {}, "rise_in_the_cell's_pressure_on_insertion_GPa": 1.22, "estimated_change_at_a_relaxed_volume_eV": {"solution_energy": -0.06, "barrier": -0.21}, "at_the_top": {"neighbours": {"N": {"count": 2, "shortest_Å": 1.55, "mean_Å": 1.58}, "Si": {"count": 1, "shortest_Å": 2.34, "mean_Å": 2.34}, "W": {"count": 4, "shortest_Å": 2.49, "mean_Å": 2.74}}, "charge_e": null, "moment_μB": 0.0, "atoms_near": "N -0.67 -0.90 -1.08; N 0.00 1.59 -0.16; N 0.37 -0.52 2.11; N 2.24 -0.18 -0.46; Si 1.91 -0.56 1.22; W -0.73 1.11 -2.11; W -1.99 1.80 0.41; Si 0.33 -1.48 -2.31; W 0.48 1.99 1.87; Si -1.18 0.37 2.55; W -2.70 -0.60 -1.15; N 2.08 -2.26 0.77; N 0.94 -0.01 -3.08; Si 2.67 -1.86 -0.80; Si 3.11 1.15 -1.16; N 1.59 -2.54 -1.93"}, "moving_most_across_the_top": "the guest", "at_the_end": {"neighbours": {"N": {"count": 3, "shortest_Å": 1.65, "mean_Å": 1.69}, "Si": {"count": 1, "shortest_Å": 2.11, "mean_Å": 2.11}, "W": {"count": 2, "shortest_Å": 2.43, "mean_Å": 2.55}}, "charge_e": null, "moment_μB": 0.0, "cell's_moment_μB": 0.6}, "jump_Å": 1.93, "neighbours_left_behind": 5, "other_atoms_that_moved_over_1_Å": ["N 1.2"], "band": [[0.0, 0.0], [0.2, 0.05], [0.6, 0.22], [1.2, 0.68], [1.9, 0.08], [1.9, 0.13], [1.9, 0.22]], "band's_warnings": ["neb_end_point"], "other_bands'_tops_eV": ["0.68", "0.84", "0.91", "0.93", "1.00 (unfinished)", "1.15 (unfinished)"], "moved_with_spin": false, "rise_in_the_cell's_pressure_from_start_to_top_GPa": 1.74}}, {"cell": 1, "solution_energy_eV": {"r²SCAN": -1.39, "PBEsol": -1.47, "RPBE": -1.24}, "barrier_eV": {"r²SCAN": 1.5, "PBEsol": 1.41, "RPBE": 1.34}, "top_over_the_element_eV": {"r²SCAN": 0.11, "PBEsol": -0.07, "RPBE": 0.1}, "end_over_start_eV": {"r²SCAN": 0.78, "PBEsol": 0.74, "RPBE": 0.62}, "log10_of_the_hop's_rate_per_s": {"100 °C": {"r²SCAN": -7.4, "PBEsol": -6.1, "RPBE": -5.3, "spread": 2.1}, "400 °C": {"r²SCAN": 1.9, "PBEsol": 2.6, "RPBE": 3.1, "spread": 1.2}}, "in_r²SCAN": {"start's_distance_from_the_void_Å": 1.5, "at_the_start": {"neighbours": {"N": {"count": 2, "shortest_Å": 1.6, "mean_Å": 1.61}, "Si": {"count": 1, "shortest_Å": 2.41, "mean_Å": 2.41}, "W": {"count": 3, "shortest_Å": 2.8, "mean_Å": 2.88}}, "charge_e": null, "moment_μB": 0.0, "atoms_near": "N -0.91 0.19 -1.31; N -0.57 -0.04 1.51; Si 1.75 -0.20 -1.64; Si 0.14 1.41 2.13; N -0.33 2.55 0.84; W 1.73 2.19 -0.17; W -1.34 -1.88 -1.73; W -0.38 2.25 -1.90; Si -1.68 -1.10 2.32; Si -2.60 0.71 -1.52; N 1.78 1.79 2.00; N 1.02 -2.91 0.94; Si -2.06 2.51 0.97; W -0.51 0.07 -3.41; N -3.02 1.70 -0.19; Si 0.98 -3.26 -0.83; N -3.21 -0.88 -1.11"}, "host_atoms_displaced_over_1_Å_at_the_start": {}, "rise_in_the_cell's_pressure_on_insertion_GPa": 0.23, "estimated_change_at_a_relaxed_volume_eV": {"solution_energy": -0.01, "barrier": -0.01}, "at_the_top": {"neighbours": {"N": {"count": 2, "shortest_Å": 1.55, "mean_Å": 1.61}, "Si": {"count": 1, "shortest_Å": 2.35, "mean_Å": 2.35}}, "charge_e": null, "moment_μB": 0.0, "atoms_near": "N -1.07 1.04 0.40; N 0.50 -1.56 -0.30; N 1.26 -0.30 1.94; Si 2.01 -1.08 0.56; Si -2.25 0.05 1.21; N -1.63 -1.56 1.37; Si -0.37 2.56 0.83; Si -0.45 -2.67 0.73; Si 0.55 -2.09 -2.13; N 2.95 -0.34 -0.76; Si 1.18 0.95 -2.82; N 1.28 2.90 0.71; N -1.38 1.35 -2.63; W -1.77 -0.62 -2.95; N -2.09 0.92 2.73"}, "moving_most_across_the_top": "the guest", "at_the_end": {"neighbours": {"N": {"count": 4, "shortest_Å": 1.63, "mean_Å": 1.76}, "Si": {"count": 3, "shortest_Å": 2.27, "mean_Å": 2.33}}, "charge_e": null, "moment_μB": 0.0}, "jump_Å": 2.56, "neighbours_left_behind": 5, "other_atoms_that_moved_over_1_Å": [], "band": [[0.0, 0.0], [0.3, 0.13], [0.9, 0.8], [1.3, 1.03], [1.8, 1.48], [2.2, 1.07], [2.6, 0.77]], "other_bands'_tops_eV": ["1.48", "1.68 (unfinished)", "2.13 (unfinished)", "2.28 (unfinished)", "2.30 (unfinished)", "2.84 (unfinished)"], "moved_with_spin": false, "rise_in_the_cell's_pressure_from_start_to_top_GPa": 0.33}}, {"cell": 2, "solution_energy_eV": {"r²SCAN": -0.96, "PBEsol": -1.13, "RPBE": -0.7}, "barrier_eV": {"r²SCAN": 0.86, "PBEsol": 1.01, "RPBE": 0.82}, "top_over_the_element_eV": {"r²SCAN": -0.1, "PBEsol": -0.12, "RPBE": 0.12}, "end_over_start_eV": {"r²SCAN": 0.26, "PBEsol": 0.4, "RPBE": 0.22}, "log10_of_the_hop's_rate_per_s": {"100 °C": {"r²SCAN": 1.3, "PBEsol": -0.7, "RPBE": 1.8, "spread": 2.5}, "400 °C": {"r²SCAN": 6.7, "PBEsol": 5.6, "RPBE": 7.0, "spread": 1.4}}, "in_r²SCAN": {"start's_distance_from_the_void_Å": 1.3, "at_the_start": {"neighbours": {"N": {"count": 3, "shortest_Å": 1.66, "mean_Å": 1.73}, "W": {"count": 1, "shortest_Å": 2.51, "mean_Å": 2.51}}, "charge_e": null, "moment_μB": 0.0, "atoms_near": "N -0.34 1.62 -0.06; N -0.57 -0.46 -1.58; N 0.70 -0.39 1.62; W 0.63 1.43 -1.96; Si -1.16 2.07 1.37; Si 1.31 1.27 2.17; Si 2.52 1.44 0.11; Si -2.06 0.28 -2.18; Si 2.34 -1.40 1.36; Si 0.22 -1.51 -2.74; N -2.46 1.07 1.70; Si 0.10 -1.77 2.71; N 1.79 -1.79 -2.07; W 2.84 -0.16 -2.00; Si -3.43 0.13 0.64; N -0.02 2.28 2.68; N -3.29 0.86 -0.96; Si -0.69 -3.46 0.46"}, "host_atoms_displaced_over_1_Å_at_the_start": {}, "rise_in_the_cell's_pressure_on_insertion_GPa": -0.71, "estimated_change_at_a_relaxed_volume_eV": {"solution_energy": -0.01, "barrier": 0.01}, "at_the_top": {"neighbours": {"N": {"count": 1, "shortest_Å": 1.61, "mean_Å": 1.61}, "Si": {"count": 1, "shortest_Å": 2.18, "mean_Å": 2.18}}, "charge_e": null, "moment_μB": 0.0, "cell's_moment_μB": 0.5, "atoms_near": "N 0.05 0.68 -1.46; Si 0.07 -2.07 0.66; N 1.42 0.76 1.92; N -2.51 -0.32 0.46; Si 0.90 -0.36 -2.60; Si -1.39 1.50 -2.07; N 0.38 2.99 -0.04; Si 0.79 -0.55 2.96; N 2.45 -0.62 -1.88; Si -2.73 1.38 0.79; N -0.08 -1.77 -2.76; W 1.29 2.55 -1.73; Si 3.00 -0.20 1.54; Si -2.46 -1.68 1.68; N -1.73 2.36 1.78; N -2.60 2.08 -0.83; N -0.88 -0.70 3.35"}, "moving_most_across_the_top": "the guest", "at_the_end": {"neighbours": {"N": {"count": 2, "shortest_Å": 1.67, "mean_Å": 1.71}, "Si": {"count": 1, "shortest_Å": 2.2, "mean_Å": 2.2}}, "charge_e": null, "moment_μB": 0.0, "cell's_moment_μB": 0.6}, "jump_Å": 2.24, "neighbours_left_behind": 3, "other_atoms_that_moved_over_1_Å": [], "band": [[0.0, 0.0], [0.0, 0.0], [0.5, 0.6], [1.0, 0.7], [1.4, 0.94], [2.0, 0.38], [2.2, 0.35]], "band's_warnings": ["neb_end_point"], "other_bands'_tops_eV": ["0.94", "0.94", "1.17 (to no well)", "1.49 (unfinished)", "1.54 (unfinished)"], "moved_with_spin": false, "rise_in_the_cell's_pressure_from_start_to_top_GPa": 0.32}}, {"cell": 2, "solution_energy_eV": {"r²SCAN": -0.73, "PBEsol": -0.94, "RPBE": -0.56}, "barrier_eV": {"r²SCAN": 1.91, "PBEsol": 1.86, "RPBE": 1.7}, "top_over_the_element_eV": {"r²SCAN": 1.18, "PBEsol": 0.92, "RPBE": 1.13}, "end_over_start_eV": {"r²SCAN": 1.48, "PBEsol": 1.49, "RPBE": 1.35}, "log10_of_the_hop's_rate_per_s": {"100 °C": {"r²SCAN": -12.9, "PBEsol": -12.2, "RPBE": -10.0, "spread": 2.9}, "400 °C": {"r²SCAN": -1.2, "PBEsol": -0.8, "RPBE": 0.4, "spread": 1.6}}, "in_r²SCAN": {"start's_distance_from_the_void_Å": 1.4, "at_the_start": {"neighbours": {"N": {"count": 2, "shortest_Å": 1.83, "mean_Å": 1.84}, "Si": {"count": 1, "shortest_Å": 2.38, "mean_Å": 2.38}, "W": {"count": 5, "shortest_Å": 2.62, "mean_Å": 2.79}}, "charge_e": null, "moment_μB": 0.0, "atoms_near": "N -1.25 -0.29 -1.31; N -0.38 1.21 1.34; Si -0.83 1.44 -1.70; W 1.92 -1.12 -1.38; W -0.57 -2.28 -1.21; W 0.45 -2.32 1.22; Si -2.05 1.59 0.94; W 0.67 0.30 2.90; W 1.60 1.93 -1.69; N -1.93 2.28 -0.63; N 1.75 -1.15 2.23; N -3.04 0.17 0.85; N 1.68 2.80 0.12; W -3.10 -1.17 -0.81; W 0.60 3.02 1.77; W 3.11 -1.60 0.80"}, "host_atoms_displaced_over_1_Å_at_the_start": {}, "rise_in_the_cell's_pressure_on_insertion_GPa": -0.23, "estimated_change_at_a_relaxed_volume_eV": {"solution_energy": 0.0, "barrier": -0.02}, "at_the_top": {"neighbours": {"N": {"count": 2, "shortest_Å": 1.68, "mean_Å": 1.72}, "W": {"count": 4, "shortest_Å": 2.33, "mean_Å": 2.5}}, "charge_e": null, "moment_μB": 0.0, "atoms_near": "N -0.67 -1.38 0.67; N 1.76 -0.13 0.10; W 1.28 1.65 -1.03; W 0.80 -2.11 -0.63; N 0.38 0.43 2.28; W -1.68 0.01 1.67; Si 2.01 0.10 1.80; W -1.55 2.48 0.36; N -0.51 2.65 -1.33; N -2.83 0.96 0.37; W -0.44 -1.51 -2.74; W -1.88 -2.74 -0.21; W -0.62 1.57 -3.03; W -0.31 2.35 2.57"}, "moving_most_across_the_top": "the guest", "at_the_end": {"neighbours": {"N": {"count": 3, "shortest_Å": 1.68, "mean_Å": 1.7}, "Si": {"count": 1, "shortest_Å": 2.28, "mean_Å": 2.28}, "W": {"count": 3, "shortest_Å": 2.29, "mean_Å": 2.4}}, "charge_e": null, "moment_μB": 0.0}, "jump_Å": 3.22, "neighbours_left_behind": 7, "other_atoms_that_moved_over_1_Å": [], "band": [[0.0, 0.0], [0.5, 0.28], [0.9, 0.48], [1.0, 0.51], [1.6, 1.01], [2.1, 1.56], [2.6, 1.75], [3.2, 1.41]], "other_bands'_tops_eV": ["1.76", "1.82", "1.99", "0.56 (to no well)", "2.50 (unfinished)"], "proposed_paths_that_gave_no_band": 1, "moved_with_spin": false, "rise_in_the_cell's_pressure_from_start_to_top_GPa": 1.06}}, {"cell": 3, "solution_energy_eV": {"r²SCAN": -0.89, "PBEsol": -1.03, "RPBE": -0.66}, "barrier_eV": {"r²SCAN": 0.94, "PBEsol": 0.99, "RPBE": 0.86}, "top_over_the_element_eV": {"r²SCAN": 0.06, "PBEsol": -0.04}, "end_over_start_eV": {"r²SCAN": 0.39, "PBEsol": 0.42, "RPBE": 0.38}, "log10_of_the_hop's_rate_per_s": {"100 °C": {"r²SCAN": 0.1, "PBEsol": -0.5, "RPBE": 1.3, "spread": 1.8}, "400 °C": {"r²SCAN": 6.1, "PBEsol": 5.7, "RPBE": 6.7, "spread": 1.0}}, "in_r²SCAN": {"start's_distance_from_the_void_Å": 0.8, "at_the_start": {"neighbours": {"N": {"count": 3, "shortest_Å": 1.68, "mean_Å": 1.72}, "W": {"count": 2, "shortest_Å": 2.78, "mean_Å": 2.89}}, "charge_e": null, "moment_μB": 0.0, "atoms_near": "N -0.15 -0.44 1.62; N 0.84 -0.83 -1.24; N -0.52 1.61 -0.48; N -2.44 -0.28 -0.51; Si 1.01 2.22 -1.22; Si -2.06 1.25 -1.34; W 2.48 0.15 -1.25; Si -1.08 -1.90 1.76; Si -1.03 2.43 1.07; W 1.73 -0.08 2.44; N -1.21 -2.80 0.26; N -2.25 1.33 1.71; Si -2.40 -1.97 -0.72; N 3.09 0.14 0.84; Si 1.42 -2.38 -1.83; Si -3.15 -0.01 1.11; W 2.64 2.09 1.00; N 1.91 -2.29 1.95"}, "host_atoms_displaced_over_1_Å_at_the_start": {}, "rise_in_the_cell's_pressure_on_insertion_GPa": -0.35, "estimated_change_at_a_relaxed_volume_eV": {"solution_energy": 0.0, "barrier": 0.0}, "at_the_top": {"neighbours": {"N": {"count": 2, "shortest_Å": 1.66, "mean_Å": 1.68}, "Si": {"count": 1, "shortest_Å": 2.51, "mean_Å": 2.51}, "W": {"count": 2, "shortest_Å": 2.59, "mean_Å": 2.65}}, "charge_e": null, "moment_μB": 0.0, "atoms_near": "N 0.91 -0.17 1.38; N -1.67 -0.30 -0.13; N 0.25 1.15 -1.93; N 1.87 -0.79 -1.25; Si -2.00 0.37 1.47; Si 0.69 -0.45 -2.39; W 1.62 -1.98 0.38; N -1.10 1.81 1.54; W -1.06 -2.45 -0.52; N -0.60 -1.60 -2.54; W 0.73 2.17 2.11; N 2.11 2.31 0.47; N -1.62 -0.67 2.77; Si -3.11 0.19 -1.07; W 1.61 2.34 -1.67; W 0.31 -1.23 3.08; N 0.71 -3.30 -0.94"}, "moving_most_across_the_top": "N, 2.3 Å from the guest", "at_the_end": {"neighbours": {"N": {"count": 3, "shortest_Å": 1.63, "mean_Å": 1.75}, "W": {"count": 2, "shortest_Å": 2.39, "mean_Å": 2.52}}, "charge_e": null, "moment_μB": 0.0}, "jump_Å": 2.63, "neighbours_left_behind": 5, "other_atoms_that_moved_over_1_Å": ["N 1.0"], "band": [[0.0, 0.0], [0.4, 0.45], [0.9, 0.45], [1.5, 0.55], [2.0, 0.62], [2.4, 0.93], [2.5, 0.69], [2.6, 0.42]], "other_bands'_tops_eV": ["0.94", "1.09", "1.25 (unfinished)", "1.54 (unfinished)"], "moved_with_spin": false, "rise_in_the_cell's_pressure_from_start_to_top_GPa": 0.55}}, {"cell": 3, "doubts": ["Some of these results are doubtful; see the notes after them."], "solution_energy_eV": {"PBEsol": -0.74, "RPBE": -0.45}, "barrier_eV": {"r²SCAN": 0.75, "PBEsol": 0.69, "RPBE": 0.69}, "top_over_the_element_eV": {"PBEsol": -0.05, "RPBE": 0.24}, "end_over_start_eV": {"r²SCAN": 0.39, "PBEsol": 0.46, "RPBE": 0.33}, "log10_of_the_hop's_rate_per_s": {"100 °C": {"r²SCAN": 2.8, "PBEsol": 3.5, "RPBE": 3.6, "spread": 0.8}, "400 °C": {"r²SCAN": 7.6, "PBEsol": 8.0, "RPBE": 8.0, "spread": 0.4}}, "host_settled_by_eV": {"r²SCAN": 0.65}, "in_r²SCAN": {"start's_distance_from_the_void_Å": 0.7, "at_the_start": {"neighbours": {"N": {"count": 2, "shortest_Å": 1.71, "mean_Å": 1.71}, "W": {"count": 4, "shortest_Å": 2.53, "mean_Å": 2.66}}, "charge_e": null, "moment_μB": 0.0, "atoms_near": "N 0.56 -0.16 1.60; N -0.84 1.49 0.18; W 1.96 -1.36 0.84; W -1.27 0.65 2.10; Si 0.47 1.04 -2.36; Si 0.44 2.61 0.04; W 1.53 -1.28 -1.75; Si -0.53 -2.36 -1.22; Si -2.56 -1.05 0.80; W -2.61 1.01 -0.78; N -1.28 1.09 -2.42; N -1.90 -2.27 -0.26; N 1.62 2.32 1.19; N 1.12 2.45 -1.57; N 0.61 -2.74 1.62; Si 0.15 -1.61 2.89; W 1.46 1.34 2.95; Si 3.47 0.08 -0.76"}, "host_atoms_displaced_over_1_Å_at_the_start": {}, "rise_in_the_cell's_pressure_on_insertion_GPa": 0.29, "estimated_change_at_a_relaxed_volume_eV": {"solution_energy": -0.01, "barrier": 0.0}, "at_the_top": {"neighbours": {"N": {"count": 2, "shortest_Å": 1.64, "mean_Å": 1.7}, "Si": {"count": 1, "shortest_Å": 2.28, "mean_Å": 2.28}, "W": {"count": 4, "shortest_Å": 2.36, "mean_Å": 2.72}}, "charge_e": null, "moment_μB": 0.0, "atoms_near": "N -0.48 -0.79 1.35; N 0.55 1.52 0.72; N -1.96 1.04 -0.04; Si -0.69 2.15 -0.26; W 0.99 -2.06 0.58; Si -0.56 0.43 -2.54; N 0.00 1.93 -1.87; Si 2.46 -0.52 -1.02; W 0.40 0.69 2.69; W 0.58 -1.87 -2.05; W -2.29 0.10 1.78; Si 2.15 2.29 0.86; Si -0.89 -2.15 2.57; N -2.29 0.49 -2.66; Si -1.50 -2.90 -1.49"}, "moving_most_across_the_top": "the guest", "at_the_end": {"neighbours": {"N": {"count": 1, "shortest_Å": 1.62, "mean_Å": 1.62}, "Si": {"count": 2, "shortest_Å": 2.18, "mean_Å": 2.19}, "W": {"count": 5, "shortest_Å": 2.46, "mean_Å": 2.63}}, "charge_e": null, "moment_μB": 0.0}, "jump_Å": 2.93, "neighbours_left_behind": 5, "other_atoms_that_moved_over_1_Å": [], "band": [[0.0, 0.0], [0.6, 0.47], [1.2, 0.72], [1.6, 0.65], [2.0, 0.64], [2.5, 0.62], [2.9, 0.44]], "other_bands'_tops_eV": ["0.72", "1.06 (unfinished)", "1.15 (unfinished)", "1.57 (unfinished)", "2.61 (unfinished)"], "moved_with_spin": false, "rise_in_the_cell's_pressure_from_start_to_top_GPa": 0.01}, "notes_on_the_results": {"doubts": ["The host settled by 0.7 eV around this guest, so its cell is no longer quite the one that other guests met."]}}], "run_times": ["a search for paths on the learned potential PET-MAD-S 1.6 (113 atoms): 3,366 s on 16 vCPUs (AMD EPYC).", "r²SCAN relaxations and elastic bands in our DFT code, for a guest in a void, 20 runs (113 atoms): 13 to 122 s each on one H100.", "searches for saddles and their ends with a learned potential, and not DFT, 8 runs (113 atoms): 45 to 130 s each on one shared H100.", "a search for paths on the learned potential PET-MAD-S 1.6, 4 runs (113 atoms): 967 to 2,347 s each on 4 vCPUs (AMD EPYC).", "searches for lower electronic states, and single points in r²SCAN, PBEsol and RPBE, in our DFT code, 8 runs (112 to 113 atoms): 30 to 134 s each on one H100.", "r²SCAN relaxation of an element's crystal in our DFT code (2 atoms): 7 s on 8 vCPUs (AMD EPYC).", "PBEsol relaxation of an element's crystal in our DFT code (2 atoms): 6 s on 8 vCPUs (AMD EPYC).", "RPBE relaxation of an element's crystal in our DFT code (2 atoms): 6 s on 8 vCPUs (AMD EPYC).", "searches for lower electronic states, and single points in r²SCAN, PBEsol and RPBE, in our DFT code, 2 runs (112 atoms): 32 s each on one H200."]}